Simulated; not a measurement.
{"formula": "SrBe(OH)4", "space_group": "I4_1/acd", "property": "elastic stiffness", "method": {"name": "r²SCAN, from the stresses under small strains with the atoms relaxed, at 0 K", "program": "dft", "known_error": "In our tests of r²SCAN on semiconductors and insulators without moments, the bulk modulus was typically 6% from the measured one (167 crystals), and the shear modulus 4%, mostly too high (57)."}, "notes": ["The remaining notes are on the crystal's structure and ground state.", "The gap in r²SCAN is typically 20 to 30% too narrow, by our tests."], "caution": "Some of these results are doubtful; see the notes after them.", "structure": {"origin_choice": 2, "cell": {"a": 9.492, "c": 17.11}, "sites": [["Sr", "8a", 0, 0.25, 0.375], ["Sr", "8b", 0, 0.25, 0.125], ["Be", "16e", 0.0353, 0, 0.25], ["O", "32g", 0.0636, 0.0031, 0.8285], ["O", "32g", 0.1053, 0.1227, 0.0053], ["H", "32g", 0.1005, 0.0294, 0.984], ["H", "32g", 0.1633, 0.0111, 0.8196]], "relaxed_in": "r²SCAN", "starting_structure": "a measured one from the Crystallography Open Database"}, "values": {"bulk_modulus_GPa": null, "shear_modulus_GPa": null, "young_modulus_GPa": null, "poisson_ratio": null, "elastically_stable": null, "elastic_constants_GPa": null, "density_g_per_cm3": 2.84}, "ground_state": {"method": "r²SCAN", "program": "dft", "energy_above_hull_meV_per_atom": 0, "magnetic_order": "none"}, "notes_on_the_results": {"notes": ["A strain of about 1% moves atoms by up to 0.52 Å, too far for the stresses to be taken as linear in it, so there are no reliable elastic constants. The crystal is very soft along that motion, or unstable. Atoms of the site H1, counting that element's sites in the structure's order, move furthest, one of them roughly along c, under the strain ε₂ = −1%, ε₅ = +1.5% (x along a and y in the plane of a and b).", "A linear fit to the stresses all the same gives, in GPa, C₁₁ = 64.4, C₁₂ = 18.6, C₁₃ = 33.7, C₃₃ = 70.5, C₄₄ = 9.9, C₆₆ = 20.5 (atoms relaxed under strains of about 1%, x along a and y in the plane of a and b). Hill's mean of those gives a bulk modulus of 40.7 GPa and a shear modulus of 14.7 GPa. These numbers may be far off, and don't count as results."]}, "run_times": {"this_property": ["r²SCAN relaxation in a fixed cell for the elastic constants, 4 runs (80 atoms, 3×3×3 k-mesh): from 24 s (5 steps) to 71 s (10 steps) on 16 vCPUs (AMD EPYC), summing to 3.1 min."]}}